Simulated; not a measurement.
{"formula": "Hf2ON2", "space_group": "P1", "property": "point defect", "of": {"defect": "N on O's site", "site": ["O", "1a", 0.2375, 0.7772, 0.7392]}, "method": {"name": "DD-RSH-CAM supercell at one k-point, with the atoms held where r²SCAN left them after a search in PBEsol, and corrected for its size", "program": "VASP 6.6.1, with our DFT code for the band gap and the permittivities, and pydefect 0.10.1 for the correction"}, "notes": ["Only the nearest neighbours are listed, so longer bonds may be left out.", "The remaining notes are on the crystal's structure and ground state.", "The gap in r²SCAN is typically 20 to 30% too narrow, by our tests."], "caution": "Some of these results are doubtful; see the notes after them.", "values": {"host_band_gap_eV": 3.54, "stable_charges": [0, -1], "further_charges_may_be_stable": true, "transition_levels": [{"charges": "0/-1", "above_valence_band_eV": 0.62, "below_conduction_band_eV": 2.92}]}, "structure": {"cell": {"a": 8.684, "b": 8.703, "c": 8.708, "alpha": 109.33, "beta": 109.51, "gamma": 109.39}, "sites": [["Hf", "1a", 0, 0, 0], ["Hf", "1a", 0.0101, 0.5, 0.5016], ["Hf", "1a", 0.036, 0.2511, 0.7815], ["Hf", "1a", 0.2265, 0.4716, 0.2614], ["Hf", "1a", 0.2621, 0.2144, 0.4668], ["Hf", "1a", 0.2725, 0.7152, 0.9689], ["Hf", "1a", 0.3003, 0.0375, 0.7523], ["Hf", "1a", 0.4831, 0.7432, 0.7117], ["Hf", "1a", 0.5101, 0.001, 0.4894], ["Hf", "1a", 0.5303, 0.5073, 0.0077], ["Hf", "1a", 0.5488, 0.2533, 0.2856], ["Hf", "1a", 0.7275, 0.9585, 0.2493], ["Hf", "1a", 0.7551, 0.7825, 0.5299], ["Hf", "1a", 0.7696, 0.2968, 0.0369], ["Hf", "1a", 0.7929, 0.5306, 0.7409], ["Hf", "1a", 0.9803, 0.7546, 0.2206], ["O", "1a", 0.0552, 0.9895, 0.766], ["O", "1a", 0.0639, 0.7807, 0.0134], ["O", "1a", 0.2375, 0.7772, 0.7392], ["O", "1a", 0.2675, 0.2704, 0.7287], ["O", "1a", 0.2849, 0.238, 0.2262], ["O", "1a", 0.2885, 0.5127, 0.0482], ["O", "1a", 0.5558, 0.0291, 0.7769], ["O", "1a", 0.7884, 0.2304, 0.2672], ["N", "1a", 0.0089, 0.4627, 0.7349], ["N", "1a", 0.024, 0.5448, 0.2754], ["N", "1a", 0.2409, 0.9575, 0.475], ["N", "1a", 0.2532, 0.4657, 0.5156], ["N", "1a", 0.4645, 0.9669, 0.2257], ["N", "1a", 0.4765, 0.727, 0.45], ["N", "1a", 0.5003, 0.2602, 0.0321], ["N", "1a", 0.5177, 0.7343, 0.9622], ["N", "1a", 0.5436, 0.2743, 0.5446], ["N", "1a", 0.7433, 0.4907, 0.9544], ["N", "1a", 0.7447, 0.7663, 0.7746], ["N", "1a", 0.7518, 0.7271, 0.2706], ["N", "1a", 0.7752, 0.5336, 0.4843], ["N", "1a", 0.7886, 0.047, 0.5361], ["N", "1a", 0.9653, 0.2254, 0.984], ["N", "1a", 0.9786, 0.0157, 0.2351]], "relaxed_in": "r²SCAN", "starting_structure": "a calculated one from the Materials Project"}, "ground_state": {"method": "r²SCAN", "program": "our DFT code", "energy_above_hull_meV_per_atom": 6, "magnetic_order": "none"}, "notes_on_the_results": {"notes": ["Charges from +1 to −1 were calculated, in a supercell of 80 atoms whose images lie 10.0 Å apart. There, at one mean-value k-point, away from Γ, VASP relaxed twelve defect structures with PBEsol, and then, with r²SCAN, the best at each charge that the defect held. A relaxation stops, often at its first step in the second functional, once it is predicted to gain under 4 meV more in the first or 8 meV in the second, and that gain is counted. One that runs out of steps may have up to 50 meV left. The size correction (after Kumagai and Oba) uses a static permittivity of 24 to 26 by axis. Of three sites it is on the one that is lowest at a charge of −1, by 0.11 and 0.21 eV in PBEsol. Its other charges were started only there, and on another site its levels may differ. Of the eight sites that O has, only three were calculated.", "VASP then ran DD-RSH-CAM on two of the defect's structures and on the perfect cell, with the atoms held. Those are the states that were stable in r²SCAN or might become so, and the hybrid hasn't tested any other charge. The valence-band top is the perfect cell's highest level, moved by r²SCAN's step from its k-point to the true top, and the gap of 3.5 eV is DD-RSH-CAM's by our DFT code. These values leave out spin–orbit coupling, which hardly changes the ground state's gap. DD-RSH-CAM's share of exact exchange falls from 100% at short range to 15% at long range, which is the inverse of the crystal's electronic permittivity, and is half way between at 0.3 Å. Where a band edge is made of d levels whose shell isn't full, DD-RSH-CAM's gap can be far too wide: by 1 to 3 eV in the monoxides from MnO to NiO (Liu et al., 2020, J. Phys.: Condens. Matter 32, 015502). In our tests it is 0.7 eV too wide in TiO₂, whose shell is empty, and in LiCoO₂, whose cobalt has no moment, it is 6.5 eV where HSE06 gives 4.2.", "As the Fermi level rises through the gap, the defect's charge goes from 0 to −1. (0/−1) lies 0.62 eV above the valence-band top and 2.92 eV below the conduction-band bottom. No positive state was found to be stable in the gap (but no starting structure put a second hole into the first one's distortion).", "Counting from the valence-band top, the study from r²SCAN's energies, in HSE06's gap of 3.2 eV, has (0/−1) at 0.41 eV. That puts (0/−1) 2.75 eV below HSE06's conduction-band bottom. That study's energy at a charge of 0 isn't plain r²SCAN's, whose self-interaction tends to spread a carrier. The trapped hole's energy is taken from its orbital, as calculated in the same structure without that carrier.", "At a charge of −1, it has 4 Hf at 2.06 to 2.24 Å, where O had 4 Hf at 2.10 to 2.33 Å. At a charge of 0, with one unpaired electron and 57% of the atoms' spin on two N, it has 4 Hf at 2.07 to 2.25 Å, where O had 4 Hf at 2.10 to 2.33 Å.", "At a charge of 0, DD-RSH-CAM leaves a force of 0.7 eV/Å, net of any in the perfect cell, on an atom, so that state might gain up to some tenths of an eV by relaxing. With self-interaction taken out, the study in r²SCAN traps a hole 0.41 eV from the valence-band top, at a charge of 0. Methods can differ by half an eV or more on such a carrier, even on one structure.", "The remaining notes are on the crystal's structure and ground state.", "The crystal lies 6 meV per atom above another structure of this formula, one from the Materials Project in space group P1 too but with its atoms arranged differently."], "on_the_method": {"known_error": "This sort of defect wasn't checked systematically, but donors' levels deeper than 0.1 eV were 0.4 eV from measured ones on average, and anion vacancies' 0.2 eV."}}, "run_times": {"this_property": ["Our DFT code, r²SCAN DFPT permittivity and Born charges with their ground state (40 atoms, 3×3×3 k-mesh, further k-points of its own for the field's response): 2.6 min on 16 vCPUs (Intel Xeon).", "Our DFT code, RPA@r²SCAN dielectric matrix at one q-point with its ground state (40 atoms, 1 k-point, 2,118 empty bands, 100 eV screening cutoff): 86 s on 16 vCPUs (Intel Xeon).", "Our DFT code, DD-RSH-CAM single point (40 atoms, 3×3×3 k-mesh): 14 min on 32 vCPUs (Intel Xeon).", "Our DFT code, DD-RSH-CAM's screened stand-in single point with band energies (40 atoms, 3×3×3 k-mesh, bands at 3 k-points): 17 min on 32 vCPUs (Intel Xeon).", "Our DFT code, r²SCAN single point (40 atoms, 3×3×3 k-mesh): 17 s on 16 vCPUs (AMD EPYC).", "Our DFT code, HSE06 single point with band energies (40 atoms, 3×3×3 k-mesh, bands at 3 k-points): 11 min on 32 vCPUs (Intel Xeon).", "Our DFT code, r²SCAN single point with band energies (40 atoms, 48 k-points, bands at 4 k-points): 1.7 min on 16 vCPUs (Intel Xeon).", "Our DFT code, r²SCAN DFPT Γ-point phonons, permittivity and Born charges with their ground state (40 atoms, 3×3×3 k-mesh, further k-points of its own for the field's response): 9.5 min on 16 vCPUs (AMD EPYC).", "pydefect, finite-size charge corrections, 18 runs: 1 to 6 s each on 4 vCPUs, summing to 48 s.", "Its runs, timed or not, include those on the perfect crystal, and the semilocal search for the defect's structures."]}}